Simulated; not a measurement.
{"formula": "Fe2IrI8", "space_group": "Cm", "property": "Bader charges", "method": {"name": "r²SCAN+U+rVV10 (U = 2.5 eV on Fe), with Bader's analysis of the density", "program": "our DFT code", "known_error": "In our tests on over 100 crystals, our DFT code's and VASP's mean charges of an element differed by 0.01 e in the median, and by about 0.3 e at most, in perchlorates, where our DFT code's match a calculation with all the electrons."}, "notes": ["Sites are numbered by element in the order of the structure's list, and are given only where an element's atoms differ by 0.05 e or more.", "A Bader charge is not an oxidation state: in a salt it's usually smaller, and in an alloy it also counts how the atoms share the space.", "Our own script averages the atoms' charges, and gives any maximum of the density on a bond between two like atoms of a non-metal or metalloid to those atoms.", "The values leave out spin–orbit coupling.", "The remaining notes are on the crystal's structure and ground state.", "In our tests on five chlorides and bromides, the gap in r²SCAN with a U was up to 1.5 eV too narrow.", "With spin–orbit coupling a gap in r²SCAN+U+rVV10 is usually too narrow, so it needn't be nearer the real one than the gap without.", "r²SCAN+U+rVV10 can choose the wrong magnetic order, or give one to a crystal that really has none.", "With a U, an order of the d orbitals can distort a crystal far more than it really does."], "caution": "The crystal's structure or ground state is in some doubt; see the notes after the results.", "structure": {"cell": {"a": 14.385, "b": 8.201, "c": 6.791, "beta": 90.17}, "sites": [["Fe", "2a", 0, 0, 0], ["Fe", "2a", 0.3257, 0, 0.161], ["Ir", "2a", 0.1551, 0, 0.5831], ["I", "2a", 0.3193, 0, 0.7728], ["I", "2a", 0.4979, 0, 0.2557], ["I", "2a", 0.8301, 0, 0.9147], ["I", "2a", 0.9932, 0, 0.3844], ["I", "4b", 0.0867, 0.2352, 0.8206], ["I", "4b", 0.2274, 0.23, 0.3487]], "relaxed_in": "r²SCAN+U+rVV10 (U = 2.5 eV on Fe)", "starting_structure": "a calculated one from the Alexandria database"}, "values": {"mean_charges_e": {"Fe": 1.05, "Ir": 0.19, "I": -0.29}, "charges_of_unlike_sites_e": {"Fe1": 1.11, "Fe2": 0.99, "I1": -0.27, "I2": -0.53, "I3": -0.37, "I4": -0.21, "I5": -0.2, "I6": -0.26}, "mean_basin_volumes_Å3": {"Fe": 14.9, "Ir": 18.6, "I": 44.0}}, "ground_state": {"method": "r²SCAN+U+rVV10", "program": "our DFT code", "energy_above_hull_meV_per_atom": 105, "magnetic_order": "antiferromagnetic"}, "notes_on_the_results": {"notes": ["The remaining notes are on the crystal's structure and ground state.", "The crystal's relaxation began in space group C2/m with 11 atoms in the primitive cell, and didn't keep that symmetry.", "The ground state's band edges weren't searched for again with spin–orbit coupling, so its gap with that may be too wide."]}, "run_times": {"this_property": ["Our DFT code, r²SCAN+U+rVV10 single point with Bader charges (22 atoms, 48 k-points, spin-polarised): 3.7 min on 16 vCPUs (Intel Xeon)."]}}